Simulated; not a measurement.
{"formula": "RbCrTe2", "space_group": "P-3m1", "property": "refractive index and optical absorption", "method": {"name": "r²SCAN+rVV10 by independent particles, moved to HSE06's gap, without excitons, local fields, phonons or spin–orbit coupling", "program": "dft", "known_error": "In our test on PbTe, whose gap spin–orbit coupling nearly closes, this method falsely made it a solar cell of 28% efficiency."}, "notes": ["In a magnet one shift for all transitions is crude, and those within an ion's own shell, which colour many such crystals, are missing. If p, d or f levels of Te form a band edge, spin–orbit coupling mixes them, which can shrink the spread between polarisations.", "Spin–orbit coupling, which is left out, narrows the band gap by an estimated 0.30 eV, and may move the onsets by as much. A solar cell's efficiency could be far from this one.", "HSE06 can open a false gap in a magnetic chalcogenide, pnictide or intermetallic compound of V, Cr, Fe, Co or Ni that is really a metal, or make a real gap far too wide: in one of our tests three times the measured one.", "The onsets share the error of HSE06's gap. In our tests on 44 magnetic insulators of 3d metals, HSE06 missed the measured gap, mostly an edge of absorption, by 0.7 eV on average, and was usually too wide.", "The remaining notes are on the crystal's structure and ground state.", "Without a U, the gap in r²SCAN+rVV10 of a compound with moments on an open d shell can be several times too narrow.", "With spin–orbit coupling a gap in r²SCAN+rVV10 is usually too narrow, so it needn't be nearer the real one than the gap without.", "r²SCAN+rVV10 can choose the wrong magnetic order, or give one to a crystal that really has none."], "caution": "Some of these results are doubtful; see the notes after them.", "values": {"refractive_index_at_long_wavelengths": 2.96, "electronic_permittivity": 8.74, "refractive_index_at_589_nm": 3.13, "refractive_index_at_589_nm_by_polarisation": {"across c": 3.08, "along c": 3.37}, "birefringence_at_long_wavelengths": 0.391, "birefringence_at_589_nm": 0.29, "abbe_number": null, "onset_of_direct_absorption_at_1_per_μm_eV": 1.63, "onset_above_band_gap_eV": 0.71, "onset_of_direct_absorption_at_10_per_μm_eV": 1.72, "direct_absorption_at_589_nm_per_μm": 33, "efficiency_of_an_ideal_solar_cell_0.5_μm_thick_by_direct_absorption_percent": 14.0}, "structure": {"cell": {"a": 4.135, "c": 8.274}, "sites": [["Rb", "1a", 0, 0, 0], ["Cr", "1b", 0, 0, 0.5], ["Te", "2d", "1/3", "2/3", 0.326]], "relaxed_in": "r²SCAN+rVV10", "starting_structure": "a calculated one, made by putting other elements into a structure from the Materials Project or the Crystallography Open Database and relaxing it with the learned potential PET-OMat"}, "ground_state": {"method": "r²SCAN+rVV10", "program": "dft", "energy_above_hull_meV_per_atom": 0, "magnetic_order": "antiferromagnetic", "kind_of_order_is_decided_in_this_method": false}, "notes_on_the_results": {"notes": ["Spin–orbit coupling takes much of r²SCAN+rVV10's gap, so this spectrum, which lacks it, may be far from the real one.", "Every transition is moved up by 0.38 eV, which makes the least direct gap 1.63 eV, as in HSE06. The band gap in HSE06 is 0.93 eV, and without phonons nothing is absorbed between the two.", "The transition across r²SCAN+rVV10's least direct gap is allowed: its Kane energy 2|p|²/m is 1.12 eV, as a mean over polarisations (1.7 across c and 0.00 along c).", "Some polarisation reaches 1 per μm at 1.63 eV, and at 1.83 eV all of them do, a spread of 0.19 eV. By axis, it is first reached at 1.63 eV across c and 1.83 eV along c.", "Up to 9 eV, the mean ε₂, smoothed by 0.1 eV, has 5 peaks, of which the lowest in energy and the most prominent are 10 at 2.1 eV, 8.1 at 4.1 eV, 7.6 at 5.0 eV and 5.8 at 8.1 eV.", "Light of 589 nm lies above the direct gap, so the index there is the real part of a complex one, which we haven't tested and which can change fast with the wavelength. The mean index doesn't rise from 656 nm to 486, where it is 3.96 and 2.83, so it has no Abbe number.", "Sunlight (AM1.5G) offers 51.9 mA/cm² above the band gap of 0.93 eV, of which a film 500 nm thick on a mirror, with no reflection at its front, absorbs 24.6 by direct transitions. With only the radiative loss of a perfect absorber with that gap, a film's efficiency would be 14.0%. With so indirect a gap a real film also absorbs with a phonon's help, as silicon does, and could be far more efficient.", "The remaining notes are on the crystal's structure and ground state.", "The magnetic order is undecided, since the lowest states are too close to rank with confidence."]}, "run_times": {"this_property": ["HSE06 single point with band energies, 2 runs (8 atoms, 36 k-points, bands at 6 k-points, spin-polarised): 35 to 50 s each on 16 vCPUs (Intel Xeon).", "PBEsol+U single point, 6 runs (8 atoms, 16 k-points, spin-polarised): 8 to 12 s each on 4 vCPUs (Intel Xeon), summing to 66 s.", "PBEsol+U search for the lowest filling of the orbitals (8 atoms, 16 k-points, spin-polarised, light settings): 6 s on 4 vCPUs (Intel Xeon).", "r²SCAN+rVV10 single point with independent-particle optics (8 atoms, 225 k-points, 109 bands, k·p interpolation between the k-points, spin-polarised): 2.6 min on 4 vCPUs (Intel Xeon).", "r²SCAN+rVV10 single point with independent-particle optics (8 atoms, 225 k-points, 1 k-point for the optics, 24 empty bands, spin-polarised): 58 s on 16 vCPUs (Intel Xeon).", "Together these used 53 vCPU-minutes."]}}